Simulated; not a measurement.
{"formula": "RbPb2Co2F11", "space_group": "Imm2", "property": "Bader charges", "method": {"name": "r²SCAN+U (U = 2.3 eV on Co), with Bader's analysis of the density", "program": "our DFT code", "known_error": "In our tests on over 100 crystals, our DFT code's and VASP's mean charges of an element differed by 0.01 e in the median, and by about 0.3 e at most, in perchlorates, where our DFT code's match a calculation with all the electrons."}, "notes": ["A Bader charge is not an oxidation state: in a salt it's usually smaller, and in an alloy it also counts how the atoms share the space.", "Our own script averages the atoms' charges, and gives any maximum of the density on a bond between two like atoms of a non-metal or metalloid to those atoms.", "The values leave out spin–orbit coupling.", "The remaining notes are on the crystal's structure and ground state.", "In our tests on five chlorides and bromides, the gap in r²SCAN with a U was up to 1.5 eV too narrow. We have tested no fluoride, whose gap may be several eV too narrow.", "r²SCAN+U can choose the wrong magnetic order, or give one to a crystal that really has none.", "With a U, an order of the d orbitals can distort a crystal far more than it really does."], "structure": {"cell": {"a": 5.674, "b": 15.365, "c": 5.814}, "sites": [["Rb", "2a", 0, 0, 0], ["Pb", "4d", 0, 0.2526, 0.4532], ["Co", "4d", 0, 0.3762, 0.9963], ["F", "2b", 0, 0.5, 0.9777], ["F", "4d", 0, 0.2494, 0.0205], ["F", "8e", 0.2282, 0.3693, 0.2358], ["F", "8e", 0.2336, 0.3634, 0.7662]], "relaxed_in": "r²SCAN+U (U = 2.3 eV on Co)", "starting_structure": "a calculated one, made by putting other elements into a structure from the Materials Project or the Crystallography Open Database and relaxing it with the learned potential PET-OMat"}, "values": {"mean_charges_e": {"Rb": 0.94, "Pb": 1.64, "Co": 1.97, "F": -0.74}, "mean_basin_volumes_Å3": {"Rb": 27.6, "Pb": 20.0, "Co": 7.1, "F": 14.4}}, "ground_state": {"method": "r²SCAN+U", "program": "our DFT code", "energy_above_hull_meV_per_atom": 42, "magnetic_order": "antiferromagnetic"}, "notes_on_the_results": {"notes": ["The basins leave out 5% of the cell, where the density is under 0.001 electrons per bohr³.", "The remaining notes are on the crystal's structure and ground state.", "The crystal's relaxation began in space group I4/mmm with 16 atoms in the primitive cell, and didn't keep that symmetry.", "By learned potentials' estimate, a mixture with Pb₅Co₃F₁₉ (structure by analogy, space group Cc), which is large and not calculated here, lies about 14 meV per atom below the lowest calculated mixture of competing phases, and the energy above the hull is measured from there. Such an estimate is often off by about 15 meV per atom. The estimate rests on a structure that a learned potential relaxed, and DFT didn't."]}, "run_times": {"this_property": ["Our DFT code, r²SCAN+U single point with Bader charges (16 atoms, 147 k-points, spin-polarised): 28 s on 16 vCPUs (AMD EPYC)."]}}